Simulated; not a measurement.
{"formula": "Ni5RhTe12", "space_group": "C2/m", "property": "orbital make-up of the electronic states", "method": {"name": "r²SCAN+rVV10, with Löwdin's projections of the states", "program": "our DFT code", "known_error": "In our tests on 61 crystals, our DFT code and VASP agreed within 0.05 eV on a centre and 1 point on a share nine times in ten, but another choice of orbitals often changes a share by 10 to 60% of itself, and typically moves a centre by 0.1 eV, or by 0.3 for an early metal's d and 0.7 for a metal's p."}, "notes": ["Our DFT code projects the states on free atoms' orbitals, made orthogonal by Löwdin's method, and our own script averages over energy, so counts and shares are approximate.", "A shell's centre is the mean energy of the middle 80% of its filled states, over all its element's atoms, and its marks are the means around their 10% and 90% points. Its count includes its share of the bonds, so a formally empty shell has one too.", "Energies are from the Fermi level, and states are counted down to −12 eV, or −17 for Te 5s and Te 5p. A shell may have gaps between its marks, so its centre is a mean and needn't be a level. Weight in a distant band can pull a mark far out, and the centre too.", "Densities of states are of both spins, and are converged to about 5%, except beside narrow peaks and in dips. Those at the Fermi level are averaged over about 0.1 eV, so beside a steep edge they take in its tail.", "The rest of the states lies in shells that aren't named, such as most elements' outer s, or in no orbital, as between the atoms. Most metals' empty p shells aren't projected on, so their neighbours' counts and shares take in part of that weight.", "These states are calculated without spin–orbit coupling, which would split Te 5p."], "structure": {"cell": {"a": 6.643, "b": 11.524, "c": 11.374, "beta": 101.39}, "sites": [["Ni", "2a", 0, 0, 0], ["Ni", "4g", 0, 0.333, 0], ["Ni", "4h", 0, 0.1668, 0.5], ["Rh", "2d", 0, 0.5, 0.5], ["Te", "4i", 0.1166, 0, 0.3816], ["Te", "4i", 0.295, 0, 0.8838], ["Te", "8j", 0.1309, 0.3284, 0.3813], ["Te", "8j", 0.2066, 0.1664, 0.1178]], "relaxed_in": "r²SCAN+rVV10", "starting_structure": "a calculated one from the Alexandria database"}, "values": {"filled_shells": {"Ni 3d": {"electrons_per_atom": 8.8, "centre_eV": -2.65, "lower_mark_eV": -4.1, "upper_mark_eV": -1.6}, "Rh 4d": {"electrons_per_atom": 8.3, "centre_eV": -2.87, "lower_mark_eV": -5.1, "upper_mark_eV": -1.3}, "Te 5s": {"electrons_per_atom": 1.9, "centre_eV": -11.75, "lower_mark_eV": -13.2, "upper_mark_eV": -7.7}, "Te 5p": {"electrons_per_atom": 4.2, "centre_eV": -3.51, "lower_mark_eV": -5.9, "upper_mark_eV": -0.9}}, "states_at_the_fermi_level_per_eV_per_atom": 0.46, "mean_states_per_eV_per_atom_in_ranges_from_the_fermi_level": {"−1.5 to 0 eV": 0.55, "−0.3 to 0 eV": 0.37, "0 to 0.3 eV": 0.49, "0 to 1.5 eV": 0.67}, "shares_at_the_fermi_level_percent": {"Te 5p": 64, "Ni 3d": 26, "Rh 4d": 3, "Te 5s": 2, "the rest": 4}, "states_at_the_fermi_level_per_eV_per_atom_of_its_element": {"Ni 3d": 0.43, "Rh 4d": 0.26, "Te 5s": 0.016, "Te 5p": 0.44}}, "ground_state": {"method": "r²SCAN+rVV10", "program": "our DFT code", "energy_above_hull_meV_per_atom": 10, "magnetic_order": "none"}, "notes_on_the_results": {"notes": ["Within 1.5 eV of the Fermi level the density of states, per eV and atom and averaged over about 0.1 eV, is highest (1.01) at the lower end of that range. Within 1.5 eV of the Fermi level it is lowest (0.31) at −0.30 eV."]}, "run_times": {"this_property": ["Our DFT code, r²SCAN+rVV10 single point with density of states (18 atoms, 144 k-points, 864-point k-mesh for the density of states): 76 s on 16 vCPUs (AMD EPYC)."]}}